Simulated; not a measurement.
{"formula": "Sr2YbAmO6", "space_group": "P2_1/c", "property": "electric field gradients and quadrupole couplings", "method": {"name": "r²SCAN", "program": "dft", "known_error": "In our tests on 74 crystals, none a known magnet or with a U, 83 quadrupole couplings lay typically 10% from the measured ones, but small ones can be far off, and in four salts with nearly degenerate d orbitals Fe's Mössbauer splittings were mostly 1.6 to 3 times too large."}, "notes": ["The gradients are for atoms at rest. Vzz is the tensor's principal value of largest size. A coupling is the size of eQVzz/h, for the isotope's tabulated quadrupole moment Q (Stone, IAEA, INDC(NDS)-0833, 2021). A site's number counts its element's sites in the structure's order.", "Spin–orbit coupling is left out, which can move the gradients at and beside Yb and Am. In our tests it moved some heavy elements' by next to nothing, and Bi's in Bi₂Se₃ by over half.", "The gradients are those of the magnetic state, whose order, uneven filling of the orbitals or slight distortion can give a site a gradient or an asymmetry that the structure's symmetry forbids. Where it makes a site's atoms differ, the largest is given. An NQR line leaves out the hyperfine field of that order, which would split it.", "The remaining notes are on the crystal's structure and ground state.", "Nearly all the compounds of Am from which the hull is built are copies of like elements' compounds, so a missing competing phase is likelier than usual.", "r²SCAN binds trivalent Yb too weakly, by about 0.6 eV for each Yb atom beyond its usual error, and divalent YbCl₂ by 0.4, in our tests against measurement. It also puts Yb's filled 4f levels too high, which narrows the gap of a compound of divalent Yb or closes it.", "A partly filled 5f shell has several states in r²SCAN, and a calculation can end in one that is up to 0.1 eV per atom above the lowest, with another gap and another ranking of the magnetic orders. In our tests against measurement, r²SCAN bound trivalent americium too weakly, by about 0.8 eV for each Am atom, and tetravalent by 0.4. So it can make americium divalent where it really isn't.", "The ground state's moments on americium are the spins alone, without the orbital moments that spin–orbit coupling brings. In trivalent americium, the usual kind, the orbital moment cancels the spin, so americium may really have no moment.", "r²SCAN puts the filled 5f levels of americium too high and the empty ones too low, so the real gap may be much wider than r²SCAN's, as it was by 1.5 to 2 eV in our tests of three dioxides.", "r²SCAN can choose the wrong magnetic order, or give one to a crystal that really has none."], "values": {"sites": {"Sr": {"Vzz_1e21_V_per_m2": -5.09, "asymmetry": 0.14, "isotope": "87Sr", "quadrupole_coupling_size_MHz": 37.5, "highest_NQR_line_MHz": 6.25}, "Yb": {"Vzz_1e21_V_per_m2": null}, "Am": {"Vzz_1e21_V_per_m2": null}, "O1": {"Vzz_1e21_V_per_m2": 2.84, "asymmetry": 0.44, "Vzz_axis": "towards a neighbouring Am", "isotope": "17O", "quadrupole_coupling_size_MHz": 1.76, "highest_NQR_line_MHz": 0.509}, "O2": {"Vzz_1e21_V_per_m2": 3.32, "asymmetry": 0.58, "Vzz_axis": "towards a neighbouring Am", "isotope": "17O", "quadrupole_coupling_size_MHz": 2.05, "highest_NQR_line_MHz": 0.583}, "O3": {"Vzz_1e21_V_per_m2": 3.32, "asymmetry": 0.18, "Vzz_axis": "towards a neighbouring Am", "isotope": "17O", "quadrupole_coupling_size_MHz": 2.06, "highest_NQR_line_MHz": 0.613}}}, "structure": {"cell": {"a": 5.901, "b": 5.994, "c": 10.253, "beta": 125.21}, "sites": [["Sr", "4e", 0.239, 0.0417, 0.7495], ["Yb", "2a", 0, 0, 0], ["Am", "2d", 0.5, 0, 0.5], ["O", "4e", 0.1652, 0.2034, 0.4524], ["O", "4e", 0.2461, 0.7124, 0.4484], ["O", "4e", 0.3476, 0.0332, 0.2551]], "relaxed_in": "r²SCAN", "starting_structure": "a guess, made by putting other elements into another crystal's structure, with its cell estimated from like compounds, by learned potentials and a fit to DFT's volumes"}, "ground_state": {"method": "r²SCAN", "program": "dft", "energy_above_hull_meV_per_atom": 0, "magnetic_order": "antiferromagnetic"}, "notes_on_the_results": {"notes": ["In 10²¹ V/m², Vzz comes out as +2.34 (asymmetry 0.77) at Yb and +8.77 (asymmetry 0.19) at Am. That isn't given as a value, since the f shell may be partly filled, and this calculation can't be relied on for which of its orbitals are filled.", "By Löwdin's projections, O1's p orbital along the axis of Vzz holds 1.55 electrons, and the two across it 1.66 each on average; O2's p orbital along the axis of Vzz holds 1.54 electrons, and the two across it 1.66 each on average; O3's p orbital along the axis of Vzz holds 1.55 electrons, and the two across it 1.66 each on average. These counts move charge from anions to cations, so they compare only between sites with like neighbours, and to about 0.03 electron. In our tests an imbalance of under 0.2 electron followed the gradient poorly."]}, "run_times": {"this_property": ["r²SCAN single point with electric field gradients (40 atoms, 75 k-points, spin-polarised): 16 min on 16 vCPUs (Intel Xeon).", "r²SCAN single point (40 atoms, 75 k-points, spin-polarised): 6.3 min on 32 vCPUs (AMD EPYC).", "Together these used 7.6 vCPU-hours."]}}